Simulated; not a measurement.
{"material": "amorphous SiO₂/largely crystalline HfO₂ with an oxide layer of 75% Ta and 25% Sr", "family": "dipole layers between amorphous silica and largely crystalline hafnia", "design": {"dopant": "Ta", "codopant": "Sr", "share": 25}, "added_cations_1e14_per_cm2": {"Sr": 1.81, "Ta": 5.44}, "method": "Learned potentials made this structure. NEP89 quenched the two films, and PET-MAD relaxed them, and then, with every mass set to 25 u, melted the middle of the stack at 5000 K, held it at 3200 K for 4.5 ps, cooled it to 1400 K in 9 ps and then to 100 K, and relaxed it. r²SCAN at 500 eV (PAW, Γ point, dipole correction) then relaxed it for up to 12 steps, towards 0.12 eV/Å. Atoms tagged 0 stayed where the potentials put them, and those tagged 2 moved as one body. The undoped stacks' and crystalline oxides' values were calculated beforehand in the DFT code, with the same PAW files. A threshold shift is the vacuum step of a blank, which is the same stack with a layer of HfO₂, less this stack's.", "check_against_measurements": "This method missed its check: for six elements, differences between mean shifts were 0.32 V off, where 0.25 was allowed and predicting no change gives 0.44. That supports a large change's direction, and not its size. The other quantities are unchecked. Measured with Sr alone, in other stacks: the most negative of five caps of unknown dose (Kirsch et al., Applied Physics Letters, 2008), whose shifts were 0.25 to 0.6 V in size (Sivasubramani et al., VLSI Symposium 2007).", "limits": "There is no silicon channel, gate metal or fixed charge, and the layer was put at the interface by hand. The potentials have no explicit long-range electrostatics. PET-MAD's energies favour large dipoles more than r²SCAN's do, so it probably exaggerates differences between layers. The slab's free faces can set its gap. The melt's height is fixed by an assumed volume for each oxide, which the added thickness mostly repeats.", "note": "This is one small glass. Its step scatters from glass to glass by 0.6 to 1.2 V, depending on the layer, so only the mean of many is a prediction. A state's shares are as the DFT code divides it among the atoms, and another division would give other shares.", "zero_of_the_shifts": "The blank only adds HfO₂ to HfO₂, which should shift nothing, yet its vacuum step lies 0.26 ± 0.05 V from that of the stack with no layer, for an unknown cause. So the zero of these shifts is unsure by about that much, and those from the blank were mostly more negative than the measured ones.", "threshold_shift_of_all_cells_V": {"mean": -0.465, "standard_error": 0.065, "cells": 127, "mean_from_the_stack_with_no_layer": -0.205}, "r2SCAN": {"vacuum_step_hafnia_less_silica_eV": 0.337, "slab_gap_eV": 2.668, "highest_filled_state_shares": {"O": 0.95, "Si": 0.0, "Hf": 0.04, "Ta": 0.0, "Sr": 0.0}, "lowest_empty_state_shares": {"O": 0.36, "Si": 0.03, "Hf": 0.0, "Ta": 0.6, "Sr": 0.0}, "threshold_shift_V": -1.688, "largest_force_left_eV_per_angstrom": 0.118, "dopants": {"Sr": {"effective_coordination_number": 6.12, "oxygen_bond_angstrom": 2.575, "share_of_its_oxygens_on_Si": 0.17, "share_of_its_oxygens_on_Hf": 0.75}, "Ta": {"effective_coordination_number": 4.66, "oxygen_bond_angstrom": 1.907, "share_of_its_oxygens_on_Si": 0.19, "share_of_its_oxygens_on_Hf": 0.69}}, "Si_O_Si_bridges": 43, "oxygens_on_one_Si": 10, "O_O_bonds": 0}, "structure_from_the_learned_potentials": {"cell_angstrom": [10.5, 10.5, 29.0], "elements": "O O O O Si O O Si O Si O Si O O O O O Si Si O O Si Si Si O Si O O O Si O O O Si Si O O O Si O Si O O Si O Si O O Si O O O O O Si O O O O O O Si O Si Si O O O Si O O Si O O Hf O O O O O Hf O Hf Hf O O O Hf Hf O Hf Hf O O Hf Hf O O O O O O O O O Hf O O Hf Hf O O O O O O O Hf O O O Hf Hf Hf O Hf Hf O O O Hf O O O Hf O O O Hf O Hf O Hf O O O O O O O Ta Ta O Ta O Ta O Ta O O O Ta O O Sr O O O Sr", "tags": "1110101011001110101010100111111101010000011100000000000110011100111100011122121222121121222221111111221212212122121121211121112222122112211121221111111111111111111111111", "positions_angstrom": [[2.756, 5.402, 11.458], [7.736, 8.379, 9.396], [9.622, 2.419, 11.811], [5.884, 2.443, 5.298], [1.569, 7.076, 17.728], [0.564, 1.267, 5.213], [7.067, 1.704, 11.949], [8.22, 1.629, 8.098], [8.74, 6.057, 9.321], [2.98, 5.991, 9.946], [4.979, 0.571, 7.064], [3.121, 4.092, 7.481], [9.095, 9.189, 11.482], [0.417, 9.102, 9.593], [6.598, 9.497, 11.64], [8.508, 2.124, 5.059], [0.692, 0.283, 11.621], [9.2, 8.319, 5.676], [1.555, 8.304, 8.793], [8.0, 7.351, 5.07], [5.614, 1.077, 9.53], [5.835, 0.018, 8.317], [7.711, 8.493, 11.018], [1.862, 1.843, 8.576], [3.276, 1.653, 5.43], [4.273, 8.033, 8.761], [8.334, 2.023, 9.641], [3.277, 4.78, 8.937], [7.837, 4.216, 11.087], [0.18, 9.302, 11.202], [7.573, 6.938, 11.513], [1.681, 6.789, 9.414], [7.012, 6.582, 7.347], [8.529, 5.71, 10.934], [3.934, 6.487, 5.968], [3.006, 8.992, 9.061], [9.583, 1.3, 7.295], [5.411, 6.386, 5.274], [4.66, 1.943, 6.248], [0.157, 7.94, 5.026], [6.974, 6.236, 5.745], [1.685, 2.658, 12.054], [3.092, 1.599, 9.62], [8.154, 2.612, 11.134], [1.915, 0.639, 7.484], [9.534, 1.0, 5.692], [1.792, 3.168, 7.613], [2.84, 7.321, 5.109], [8.152, 7.243, 8.307], [7.395, 0.229, 7.91], [2.162, 9.77, 5.223], [4.149, 7.168, 7.41], [7.429, 4.682, 5.427], [3.195, 5.057, 6.193], [1.643, 8.293, 5.606], [4.522, 3.075, 11.181], [4.297, 6.952, 9.979], [9.048, 9.944, 5.425], [7.467, 2.858, 7.34], [9.858, 5.76, 11.865], [4.606, 0.652, 11.835], [6.155, 0.387, 12.387], [4.41, 3.12, 7.337], [1.981, 0.748, 5.839], [4.435, 1.557, 10.496], [0.639, 2.014, 9.637], [5.513, 9.008, 8.649], [2.405, 9.504, 15.067], [7.337, 3.072, 5.732], [9.196, 7.953, 7.279], [1.437, 8.235, 7.203], [0.501, 1.823, 11.243], [4.168, 1.355, 15.888], [0.438, 3.625, 20.257], [2.235, 0.487, 23.546], [0.483, 6.886, 23.97], [3.825, 5.687, 19.704], [2.239, 9.734, 21.961], [3.991, 0.453, 20.068], [5.736, 9.741, 21.958], [9.234, 0.488, 23.544], [5.736, 7.214, 22.159], [5.653, 9.526, 19.794], [5.735, 0.491, 23.542], [2.67, 3.22, 18.061], [7.257, 5.699, 19.604], [5.735, 1.964, 22.152], [5.48, 4.738, 19.449], [7.487, 8.328, 22.442], [7.486, 4.445, 23.915], [5.735, 5.74, 23.547], [0.487, 3.073, 22.444], [3.987, 4.445, 23.918], [5.634, 2.99, 18.229], [9.495, 1.711, 16.445], [7.267, 1.732, 18.675], [1.098, 1.897, 15.865], [9.861, 10.344, 15.901], [4.051, 8.502, 20.369], [2.177, 8.284, 18.502], [0.486, 4.443, 23.915], [9.236, 7.209, 22.149], [7.189, 5.395, 15.253], [7.489, 6.888, 23.969], [7.401, 1.419, 16.511], [7.486, 3.078, 22.441], [2.236, 7.206, 22.156], [9.118, 4.096, 17.659], [3.984, 8.326, 22.446], [9.193, 4.472, 19.766], [7.486, 9.696, 23.917], [0.484, 9.693, 23.912], [7.424, 0.341, 19.999], [2.236, 1.956, 22.154], [3.997, 3.174, 20.255], [2.59, 0.315, 17.844], [3.984, 6.886, 23.974], [2.305, 4.411, 19.708], [9.237, 1.959, 22.154], [1.338, 5.592, 18.307], [4.756, 8.808, 16.078], [3.994, 1.809, 18.662], [3.985, 3.077, 22.444], [6.153, 7.044, 16.437], [7.488, 8.424, 20.402], [2.235, 9.698, 19.879], [2.235, 5.737, 23.547], [5.735, 4.492, 21.96], [3.985, 1.636, 23.97], [3.987, 9.695, 23.919], [0.215, 6.837, 13.328], [7.484, 1.638, 23.967], [9.233, 9.737, 21.959], [9.634, 6.396, 19.483], [6.014, 10.42, 15.965], [9.236, 4.486, 21.958], [0.486, 1.635, 23.973], [6.266, 8.027, 18.288], [9.6, 10.221, 19.916], [4.834, 6.656, 14.816], [9.235, 5.739, 23.541], [7.589, 3.183, 20.134], [0.486, 8.323, 22.441], [2.238, 4.485, 21.962], [10.394, 5.452, 14.986], [2.132, 6.779, 13.984], [9.503, 7.942, 14.429], [0.354, 7.602, 16.778], [0.934, 8.225, 12.089], [7.378, 8.936, 15.912], [9.307, 8.587, 16.197], [3.325, 7.678, 15.135], [2.767, 6.694, 16.603], [2.466, 0.602, 16.052], [5.51, 5.481, 17.455], [3.161, 3.759, 12.265], [8.283, 6.793, 16.99], [8.099, 7.351, 18.983], [8.924, 3.201, 15.21], [5.615, 0.359, 18.079], [0.411, 8.709, 20.398], [8.863, 4.934, 15.93], [6.104, 0.293, 13.989], [9.071, 9.001, 18.265], [5.597, 3.629, 15.714], [3.572, 3.845, 14.027], [9.257, 1.418, 18.386], [0.81, 0.632, 19.847], [1.9, 4.358, 16.039]]}, "structure_after_r2SCAN": {"cell_angstrom": [10.5, 10.5, 29.0], "elements": "O O O O Si O O Si O Si O Si O O O O O Si Si O O Si Si Si O Si O O O Si O O O Si Si O O O Si O Si O O Si O Si O O Si O O O O O Si O O O O O O Si O Si Si O O O Si O O Si O O Hf O O O O O Hf O Hf Hf O O O Hf Hf O Hf Hf O O Hf Hf O O O O O O O O O Hf O O Hf Hf O O O O O O O Hf O O O Hf Hf Hf O Hf Hf O O O Hf O O O Hf O O O Hf O Hf O Hf O O O O O O O Ta Ta O Ta O Ta O Ta O O O Ta O O Sr O O O Sr", "tags": "1110101011001110101010100111111101010000011100000000000110011100111100011122121222121121222221111111221212212122121121211121112222122112211121221111111111111111111111111", "positions_angstrom": [[2.758, 5.375, 11.404], [7.754, 8.362, 9.397], [9.64, 2.379, 11.801], [5.884, 2.443, 5.298], [1.79, 6.702, 17.412], [0.564, 1.267, 5.213], [7.079, 1.652, 11.897], [8.22, 1.629, 8.098], [8.722, 6.011, 9.247], [2.984, 6.002, 9.93], [4.979, 0.571, 7.064], [3.121, 4.092, 7.481], [9.114, 9.229, 11.463], [0.431, 9.148, 9.571], [6.596, 9.428, 11.574], [8.508, 2.124, 5.059], [0.738, 0.252, 11.656], [9.2, 8.319, 5.676], [1.565, 8.332, 8.791], [8.0, 7.351, 5.07], [5.638, 1.089, 9.51], [5.835, 0.018, 8.317], [7.77, 8.456, 11.02], [1.862, 1.843, 8.576], [3.276, 1.653, 5.43], [4.28, 8.041, 8.755], [8.367, 2.012, 9.628], [3.286, 4.797, 8.913], [7.828, 4.177, 11.061], [0.206, 9.285, 11.198], [7.708, 6.895, 11.502], [1.697, 6.814, 9.394], [7.012, 6.582, 7.347], [8.574, 5.638, 10.854], [3.934, 6.487, 5.968], [3.022, 9.014, 9.04], [9.583, 1.3, 7.295], [5.411, 6.386, 5.274], [4.66, 1.943, 6.248], [0.157, 7.94, 5.026], [6.974, 6.236, 5.745], [1.734, 2.637, 12.016], [3.118, 1.606, 9.58], [8.176, 2.583, 11.124], [1.915, 0.639, 7.484], [9.534, 1.0, 5.692], [1.792, 3.168, 7.613], [2.84, 7.321, 5.109], [8.152, 7.243, 8.307], [7.395, 0.229, 7.91], [2.162, 9.77, 5.223], [4.149, 7.168, 7.41], [7.429, 4.682, 5.427], [3.195, 5.057, 6.193], [1.643, 8.293, 5.606], [4.565, 3.076, 11.119], [4.303, 6.964, 9.97], [9.048, 9.944, 5.425], [7.467, 2.858, 7.34], [9.99, 5.582, 11.611], [4.617, 0.619, 11.776], [6.169, 0.325, 12.308], [4.41, 3.12, 7.337], [1.981, 0.748, 5.839], [4.452, 1.563, 10.467], [0.652, 1.965, 9.645], [5.528, 9.005, 8.638], [2.621, 9.195, 14.774], [7.337, 3.072, 5.732], [9.196, 7.953, 7.279], [1.437, 8.235, 7.203], [0.531, 1.79, 11.26], [4.248, 1.05, 15.788], [0.634, 3.182, 19.917], [2.42, 0.002, 23.215], [0.668, 6.401, 23.639], [4.058, 5.237, 19.368], [2.424, 9.249, 21.631], [4.163, -0.001, 19.704], [5.921, 9.256, 21.627], [9.419, 0.004, 23.213], [5.92, 6.729, 21.828], [5.818, 9.033, 19.477], [5.92, 0.006, 23.212], [2.808, 2.805, 17.787], [7.448, 5.216, 19.266], [5.92, 1.479, 21.822], [5.676, 4.25, 19.142], [7.671, 7.843, 22.111], [7.671, 3.961, 23.584], [5.92, 5.256, 23.216], [0.672, 2.589, 22.113], [4.172, 3.96, 23.588], [5.821, 2.529, 17.913], [9.634, 1.416, 16.183], [7.445, 1.264, 18.422], [1.194, 1.607, 15.535], [10.079, 10.002, 15.701], [4.225, 8.038, 20.04], [2.41, 7.936, 18.128], [0.67, 3.959, 23.584], [9.421, 6.724, 21.818], [7.351, 5.051, 14.868], [7.673, 6.403, 23.638], [7.579, 1.013, 16.268], [7.671, 2.593, 22.11], [2.42, 6.722, 21.825], [9.414, 3.644, 17.251], [4.169, 7.841, 22.115], [9.399, 4.002, 19.447], [7.671, 9.211, 23.586], [0.669, 9.208, 23.582], [7.609, -0.142, 19.713], [2.42, 1.472, 21.823], [4.18, 2.718, 19.925], [2.61, -0.036, 17.562], [4.168, 6.402, 23.643], [2.503, 4.0, 19.42], [9.422, 1.475, 21.823], [1.568, 5.235, 18.036], [4.925, 8.422, 15.864], [4.146, 1.378, 18.309], [4.17, 2.592, 22.113], [6.327, 6.603, 16.096], [7.672, 7.936, 20.072], [2.4, 9.29, 19.566], [2.42, 5.252, 23.216], [5.92, 4.007, 21.629], [4.17, 1.152, 23.639], [4.172, 9.21, 23.588], [0.38, 6.574, 13.103], [7.669, 1.153, 23.636], [9.418, 9.252, 21.628], [9.816, 5.913, 19.149], [6.188, 9.997, 15.788], [9.421, 4.002, 21.627], [0.67, 1.15, 23.642], [6.452, 7.565, 17.957], [9.775, 9.762, 19.632], [5.026, 6.416, 14.411], [9.42, 5.255, 23.21], [7.767, 2.733, 19.818], [0.671, 7.838, 22.11], [2.423, 4.001, 21.632], [10.556, 5.025, 14.593], [2.282, 6.491, 13.717], [9.637, 7.601, 14.181], [0.561, 7.205, 16.457], [0.958, 8.134, 11.977], [7.561, 8.564, 15.628], [9.496, 8.25, 15.967], [3.511, 7.365, 14.862], [2.991, 6.297, 16.293], [2.544, 0.282, 15.779], [5.735, 5.015, 17.086], [3.214, 3.738, 12.224], [8.471, 6.361, 16.663], [8.269, 6.861, 18.662], [8.903, 2.817, 14.87], [5.803, -0.099, 17.798], [0.59, 8.237, 20.041], [9.021, 4.562, 15.555], [6.142, 0.204, 13.893], [9.227, 8.557, 17.96], [5.906, 3.104, 15.399], [3.723, 3.654, 13.943], [9.431, 1.017, 18.114], [0.954, 0.204, 19.627], [2.044, 3.984, 15.859]]}, "run_times": ["melt and quench of 2 cells with the learned potential PET-MAD, 64 runs (169 atoms): 2,132 to 3,980 s each on 4 vCPUs (AMD EPYC, Intel Xeon).", "r²SCAN relaxation, 128 runs (169 atoms): 130 to 752 s each on 16 vCPUs (AMD EPYC, Intel Xeon).", "HSE06 single point, 4 runs (169 atoms): 419 to 652 s each on 16 vCPUs (AMD EPYC)."]}